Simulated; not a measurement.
{"reaction": "SiH3(CH2SiMe3) → SiH2 + SiMe4", "what": "Reductive elimination of H–CH2SiMe3 from (trimethylsilylmethyl)silane, in the gas", "ligands": {"CH2SiMe3": "trimethylsilylmethyl"}, "about": "Each species is calculated as one uncharged molecule in vacuum, in its lowest form found, whatever its form in a real solid, liquid or vapour. Molecules are chosen to fill series, and some have never been made.", "series": ["Reductive elimination of H–X from SiH3X, in the gas"], "method": {"program": "The DFT code, in Gaussian basis sets, with all electrons and scalar relativity (X2C).", "structures": "Shapes, conformers and spins were searched with the learned potential OrbMol-v2. The lowest few of each spin were then relaxed in PBE0-D3(BJ), which also gave the harmonic vibrations. That used x2c-TZVPPall on C and H, and the energies' basis on other atoms.", "energies": "Single points on those structures, each with a search for lower electronic states, in x2c-TZVPPall (quadruple zeta from K on) with added diffuse functions, and with no counterpoise correction. Open shells are unrestricted, and so is a singlet where that lowers it. Each species has the spin that is lowest in ωB97M-V, which is the main method. ωB97M(2) is a double hybrid.", "CCSD(T)": "On restricted Hartree–Fock orbitals, in x2c-TZVPPall, plus MP2's change on going to x2c-QZVPPall with added diffuse functions. Hf to Hg instead have cc-pwCVTZ-PP and cc-pwCVQZ-PP, with core potentials. The valence is correlated, with any shells just under it, and the rest is frozen. It isn't extrapolated to a complete basis.", "thermal_terms": "An ideal gas at 1 bar, of rigid rotors with PBE0-D3(BJ)'s unscaled harmonic vibrations. The entropy of modes under about 100 cm⁻¹ is damped by Grimme's formula. Only one conformer counts, so entropies and free energies of floppy molecules are rough. All the methods share these terms, and the spin–orbit shift.", "charges_and_bond_orders": "Intrinsic charges and spin populations come from the DFT code's own form of intrinsic atomic orbitals, and bond orders are Wiberg–Mayer indices in similar orbitals.", "spin_orbit_coupling": "Only degenerate radicals' first-order lowering is counted, from their PBE0 orbitals, or for a free atom from the DFT code's built-in PBE atom."}, "check_against_measurements": "On 16 measured enthalpies of reductive elimination (of H2, CH4, SiH4 or a halogen, mostly from groups 13 and 14), ωB97M-V is off by a mean of 11 kJ/mol (3.7%), and passes the marks that were set beforehand. Its changes between like molecules are 14% off, and 16 of the 16 clear ones have the right sign. The other methods' mean errors are PBE0-D3(BJ) 2.6% on 17, r²SCAN-D4 5.1% on 17, ωB97M(2) 2.3%, CCSD(T) 2.1% on 17. Cases that the two ωB97M functionals were probably fitted to don't count for those.", "check_of_the_search": "Of 139 random reactions that were searched again, with 2.5 times the effort and other random starts, 0 of 263 species and 2 of 32 saddles came out over 4 kJ/mol lower. The largest fall in a barrier was 41 kJ/mol (13%). The reaction enthalpies moved by a mean of 0.1 kJ/mol (0.04%). That leaves out 1 whose repeat hadn't ended.", "products_less_reactants": {"enthalpy_at_298_K_kJ_per_mol": {"ωB97M-V": 230.3, "PBE0-D3(BJ)": 246.5, "r²SCAN-D4": 251.2, "ωB97M(2)": 234.4, "CCSD(T)": 231.6}, "agreement": "The 5 values agree on its sign. They span 21 kJ/mol, or 9% of ωB97M-V's.", "its_parts_kJ_per_mol": {"ωB97M-V electronic energy": 236.2, "spin–orbit shift": 0.0, "PBE0-D3(BJ) zero-point energy": -10.2, "heating to 298 K": 4.2}, "PBE0-D3(BJ)_entropy_at_298_K_J_per_mol_K": 137, "ωB97M-V_Gibbs_energy_at_1_bar_kJ_per_mol": {"298 K": 190, "500 K": 161, "700 K": 132}, "D3(BJ)_dispersion's_part_of_PBE0's_value_kJ_per_mol": 11.2}, "barrier": {"path": "One step, in the reactant's spin, in which a hydrogen moves from the centre to the ligand, which leaves. No other mechanism was searched, and one may be faster.", "search": "It's the lowest found in 24 tries with the learned potential OrbMol-v2, refined in PBE0-D3(BJ). Only the potential's own saddle, which lies close by, was followed downhill to both sides.", "check_against_measurements": "A check on 9 measured activation energies (of β-hydride elimination from alkyls of B, Al and Ga, and of the decay of SiH4, Si2H6 and GeH4) missed its marks, as only 5 gave a saddle in PBE0. With ωB97M-V added for such saddles, 9 of the same cases give one, and ωB97M-V is off by a mean of 10 kJ/mol (6.3%), and most on Si2H6, whose saddle lies under its products. Its changes between like molecules are 83% off, and too few are clear for a verdict.", "from_the_separate_reactants_to_the_saddle_without_tunnelling": {"enthalpy_at_298_K_kJ_per_mol": {"ωB97M-V": 291.5, "PBE0-D3(BJ)": 277.7, "r²SCAN-D4": 272.0, "ωB97M(2)": 295.8, "CCSD(T)": 289.3}, "agreement": "The 5 values agree on its sign. They span 24 kJ/mol, or 8% of ωB97M-V's.", "its_parts_kJ_per_mol": {"ωB97M-V electronic energy": 298.2, "spin–orbit shift": 0.0, "PBE0-D3(BJ) zero-point energy": -6.4, "heating to 298 K": -0.4}, "PBE0-D3(BJ)_entropy_at_298_K_J_per_mol_K": -1, "ωB97M-V_Gibbs_energy_at_1_bar_kJ_per_mol": {"298 K": 292, "500 K": 291, "700 K": 291}, "D3(BJ)_dispersion's_part_of_PBE0's_value_kJ_per_mol": -1.4}, "saddle_in_PBE0-D3(BJ)": {"imaginary_wavenumber_cm⁻¹": 1150, "breaking": [{"bond": "Si–H", "length_Å": 1.522, "order": 0.66}, {"bond": "Si–C", "length_Å": 2.211, "order": 0.73}], "forming": [{"bond": "C–H", "length_Å": 1.479, "order": 0.3}], "moving_hydrogen's_intrinsic_charge_e": 0.1, "centre's_intrinsic_charge_e": 0.19, "atoms_Å": "Si 0.000 0.000 0.000; H -0.204 1.444 -0.436; H -0.006 -0.207 1.474; H -0.986 -0.935 -0.604; C -1.859 1.461 3.153; Si -2.710 1.078 1.531; C -3.239 -0.712 1.447; C -4.240 2.163 1.393; C -1.583 1.541 0.091; H -1.582 2.516 3.209; H -2.534 1.251 3.986; H -0.957 0.865 3.295; H -2.413 -1.396 1.640; H -4.014 -0.898 2.195; H -3.656 -0.954 0.467; H -3.977 3.223 1.415; H -4.928 1.973 2.220; H -4.778 1.971 0.461; H -2.105 1.470 -0.864; H -1.288 2.587 0.235"}}, "rates": {"method": "Transition-state theory for this one path, with no tunnelling or recrossing. It's capped where the step or its reverse would outrun the collisions of hard spheres 5 Å across. It's the forward rate alone, in the high-pressure limit, so a small molecule at a reactor's pressure can be far slower, and a surface far faster. The rates aren't checked against measurements, and an error of 10 kJ/mol changes one 8-fold at 300 °C. The methods share their entropies, whose error can be tenfold too, and isn't in the spread.", "200 °C": {"log10_of_the_rate_per_s": {"ωB97M-V": -19.2, "PBE0-D3(BJ)": -17.6, "r²SCAN-D4": -17.0, "ωB97M(2)": -19.6, "CCSD(T)": -18.9}, "spread_across_methods_in_powers_of_ten": 2.6, "in_ωB97M-V": {"set_by": "the saddle", "ΔH_kJ_per_mol": 291, "log10_of_the_prefactor_of_exp(−ΔH/RT)_per_s": 13.0}}, "300 °C": {"log10_of_the_rate_per_s": {"ωB97M-V": -13.5, "PBE0-D3(BJ)": -12.2, "r²SCAN-D4": -11.7, "ωB97M(2)": -13.8, "CCSD(T)": -13.3}, "spread_across_methods_in_powers_of_ten": 2.2, "in_ωB97M-V": {"set_by": "the saddle", "ΔH_kJ_per_mol": 291, "log10_of_the_prefactor_of_exp(−ΔH/RT)_per_s": 13.0}}, "400 °C": {"log10_of_the_rate_per_s": {"ωB97M-V": -9.4, "PBE0-D3(BJ)": -8.4, "r²SCAN-D4": -7.9, "ωB97M(2)": -9.8, "CCSD(T)": -9.3}, "spread_across_methods_in_powers_of_ten": 1.9, "in_ωB97M-V": {"set_by": "the saddle", "ΔH_kJ_per_mol": 290, "log10_of_the_prefactor_of_exp(−ΔH/RT)_per_s": 13.1}}}, "species": [{"species": "SiH3(CH2SiMe3)", "name": "(trimethylsilylmethyl)silane", "formula": "C4H14Si2", "spin": "singlet", "starts_relaxed": {"by the learned potential": 24, "by DFT, until clearly higher": 2}, "in_PBE0-D3(BJ)": {"bonds_to_the_centre": [{"ligand": "H", "count": 3, "distances_Å": {"Si–H": 1.488}, "bond_order": 0.95, "relaxed_force_constant_N_per_m": 278, "ligand's_intrinsic_charge_e": -0.12}, {"ligand": "CH2SiMe3", "count": 1, "distances_Å": {"Si–C": 1.866}, "bond_order": 0.94, "relaxed_force_constant_N_per_m": 284, "ligand's_intrinsic_charge_e": -0.25}], "angles_degrees": {"C–Si–H": [111, 112], "H–Si–H": [108]}, "centre's_charge_e": {"intrinsic": 0.64, "Bader": 2.72}, "dipole_moment_D": 1.04, "highest_filled_level_eV": -8.17, "orbital_gap_eV": 7.87, "zero_point_energy_kJ_per_mol": 426.8, "entropy_at_298_K_J_per_mol_K": 427, "strongest_harmonic_infrared_bands_[cm⁻¹,km/mol]": [[859, 220], [866, 201], [941, 143], [952, 116], [2206, 332]], "atoms_Å": "Si 0.000 0.000 0.000; H 0.845 0.253 -1.199; H -1.086 1.018 0.011; H 0.843 0.222 1.205; C -1.003 -1.881 3.047; Si -1.868 -2.158 1.408; C -2.362 -3.960 1.261; C -3.397 -1.079 1.308; C -0.703 -1.728 -0.006; H -0.734 -0.832 3.187; H -1.648 -2.174 3.878; H -0.085 -2.470 3.113; H -1.488 -4.613 1.319; H -3.047 -4.246 2.062; H -2.862 -4.155 0.309; H -3.147 -0.021 1.404; H -4.101 -1.331 2.104; H -3.912 -1.214 0.353; H 0.133 -2.436 0.001; H -1.234 -1.882 -0.952"}}, {"species": "SiH2", "name": "silylene", "formula": "H2Si", "spin": "singlet", "spins_tried": ["singlet", "triplet"], "starts_relaxed": {"by the learned potential": 14, "by DFT, until clearly higher": 6}, "in_PBE0-D3(BJ)": {"bonds_to_the_centre": [{"ligand": "H", "count": 2, "distances_Å": {"Si–H": 1.525}, "bond_order": 0.98, "relaxed_force_constant_N_per_m": 239, "ligand's_intrinsic_charge_e": -0.12}], "angles_degrees": {"H–Si–H": [91]}, "centre's_charge_e": {"intrinsic": 0.23, "Bader": 1.36}, "dipole_moment_D": 0.16, "highest_filled_level_eV": -6.89, "orbital_gap_eV": 3.77, "zero_point_energy_kJ_per_mol": 30.5, "entropy_at_298_K_J_per_mol_K": 208, "strongest_harmonic_infrared_bands_[cm⁻¹,km/mol]": [[1009, 74], [2042, 479]], "atoms_Å": "Si 0.000 0.000 0.000; H -1.239 -0.856 0.246; H 0.580 -1.053 -0.939"}}, {"species": "SiMe4", "name": "tetramethylsilane", "formula": "C4H12Si", "smiles": "C[Si](C)(C)C", "spin": "singlet"}], "run_times": ["search over shapes, conformers and spins, with the learned potential OrbMol-v2, 3 runs (3 to 20 atoms): 11 to 27 s each on 4 vCPUs (AMD EPYC).", "PBE0-D3(BJ) relaxations and vibrations, in the DFT code, 2 runs (17 to 20 atoms): 38 to 85 s each on 8 vCPUs (AMD EPYC).", "single points in four functionals, with PBE0's charges and bond orders, in the DFT code, 3 runs (17 to 20 atoms): 74 to 93 s each on 8 vCPUs (AMD EPYC).", "PBE0-D3(BJ) relaxations and vibrations, in the DFT code (3 atoms): 23 s on 4 vCPUs (Intel Xeon).", "single points in four functionals, with PBE0's charges and bond orders, in the DFT code (3 atoms): 11 s on 4 vCPUs (AMD EPYC).", "CCSD(T) in a triple-zeta basis, and MP2 in a quadruple-zeta one, in the DFT code, 3 runs (17 to 20 atoms): 61 to 251 s each on 16 vCPUs (AMD EPYC).", "CCSD(T) in a triple-zeta basis, and MP2 in a quadruple-zeta one, in the DFT code (3 atoms): 5 s on 4 vCPUs (AMD EPYC).", "search for the saddle point, with the learned potential OrbMol-v2 (20 atoms): 355 s on 4 vCPUs (AMD EPYC).", "PBE0-D3(BJ) saddle search and vibrations, in the DFT code (20 atoms): 84 s on 8 vCPUs (AMD EPYC)."]}